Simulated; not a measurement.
{"formula": "Ca(SH)I", "space_group": "P6_3mc", "property": "refractive index and optical absorption", "method": {"name": "r²SCAN with spin–orbit coupling, by independent particles, with the shift that would give HSE06's gap without the coupling, and without excitons, local fields or phonons", "program": "dft", "known_error": "In our tests it missed 15 measured gaps of compounds of Tl, Pb or Bi by 0.4 eV on average, mostly too low, and eight refractive indices were 4% too high."}, "notes": ["Each transition is smeared by 0.1 eV, which limits how well an onset is placed.", "Local fields would lower the index and the absorption most for light polarised perpendicular to its layers. In our tests on four layered semiconductors, that index less the one within the layers was 0.2 to 0.6 too high, so a large birefringence may be half the real one, and a small one many times too small or of the wrong sign.", "The remaining notes are on the crystal's structure and ground state.", "The gap in r²SCAN+rVV10 is typically 20 to 30% too narrow, by our tests.", "With spin–orbit coupling a gap in r²SCAN+rVV10 is usually too narrow, so it needn't be nearer the real one than the gap without."], "values": {"refractive_index_at_long_wavelengths": 1.89, "electronic_permittivity": 3.59, "refractive_index_at_589_nm": 1.94, "refractive_index_at_589_nm_by_polarisation": {"across c": 1.95, "along c": 1.94}, "birefringence_at_long_wavelengths": 0.004, "birefringence_at_589_nm": 0.009, "abbe_number": 26, "onset_of_direct_absorption_at_1_per_μm_eV": 5.0, "onset_above_band_gap_eV": 0.51, "onset_of_direct_absorption_at_10_per_μm_eV": 5.31, "direct_absorption_at_589_nm_per_μm": 0, "efficiency_of_an_ideal_solar_cell_0.5_μm_thick_by_direct_absorption_percent": 0.0}, "structure": {"cell": {"a": 4.449, "c": 12.577}, "sites": [["Ca", "2b", "1/3", "2/3", 0], ["H", "2a", 0, 0, 0.1948], ["S", "2a", 0, 0, 0.088], ["I", "2b", "1/3", "2/3", 0.3472]], "relaxed_in": "r²SCAN+rVV10", "starting_structure": "a calculated one, made by putting other elements into a structure from the Materials Project or the Crystallography Open Database and relaxing it with the learned potential PET-OMat"}, "ground_state": {"method": "r²SCAN+rVV10", "program": "dft", "energy_above_hull_meV_per_atom": 15, "magnetic_order": "none"}, "notes_on_the_results": {"notes": ["Every transition is moved up by 0.68 eV, which without the coupling would make the least direct gap 5.10 eV, as in HSE06. The coupling narrows r²SCAN's least direct gap by 0.14 eV, to 4.27 eV, which the shift makes 4.96 eV. It narrows r²SCAN's band gap by 0.27 eV, and the same change turns the 4.76 eV in HSE06 into 4.49 eV.", "All polarisations reach 1 per μm together, at 5.00 eV.", "Up to 12 eV, the mean ε₂, smoothed by 0.1 eV, has peaks of 5.5 at 6.5 eV, 6.2 at 7.8 eV and 3.3 at 11.2 eV.", "Without the coupling, by the same functional and shift, absorption would reach 1 per μm at 5.23 eV, which is 0.47 eV above its band gap of 4.76 eV; the spread between polarisations would be 0.16 eV; the index at 589 nm would be 1.94; the Abbe number would be 26.1; a film's efficiency would be 0.0%.", "The onsets share the error of HSE06's gap. In our tests on crystals other than halides to which it gave 4 to 6 eV, HSE06 missed 14 measured band gaps by 0.4 eV on average, nearly always too narrow, and 28 edges of absorption by as much, either way."]}, "run_times": {"this_property": ["r²SCAN single point, 2 runs (8 atoms): 7 s (50 k-points) and 12 s (243 k-points) on 4 vCPUs (Intel Xeon).", "r²SCAN single point with band energies, 3 runs (8 atoms, 50 k-points): from 10 s (bands at 10 k-points) to 20 s (bands at 46 k-points) on 4 vCPUs (Intel Xeon), summing to 44 s.", "HSE06 single point with band energies (8 atoms, 50 k-points, bands at 4 k-points): 19 s on 16 vCPUs (AMD EPYC).", "r²SCAN+SOC single point with band energies (8 atoms, 50 k-points, with a search for the band edges over many further k-points): 13 s on 16 vCPUs (Intel Xeon).", "r²SCAN+SOC single point with independent-particle optics (8 atoms, 147 k-points, 18,375-point k-mesh for the optics, 168 bands): 22 min on 16 vCPUs (Intel Xeon).", "r²SCAN single point with independent-particle optics (8 atoms, 147 k-points, 18,375-point k-mesh for the optics, 84 bands): 2.4 min on 16 vCPUs (Intel Xeon).", "r²SCAN single point with independent-particle optics (8 atoms, 147 k-points, 84 bands, k·p interpolation between the k-points): 45 s on 4 vCPUs (Intel Xeon).", "Together these used 6.7 vCPU-hours."]}}